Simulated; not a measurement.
{"formula": "SrZrIr2Al", "space_group": "I-4m2", "property": "orbital make-up of the electronic states", "method": {"name": "r²SCAN, with Löwdin's projections of the states", "program": "our DFT code", "known_error": "In our tests on 61 crystals, our DFT code and VASP agreed within 0.05 eV on a centre and 1 point on a share nine times in ten, but another choice of orbitals often changes a share by 10 to 60% of itself, and typically moves a centre by 0.1 eV, or by 0.3 for an early metal's d and 0.7 for a metal's p."}, "notes": ["Our DFT code projects the states on free atoms' orbitals, made orthogonal by Löwdin's method, and our own script averages over energy, so counts and shares are approximate.", "A shell's centre is the mean energy of the middle 80% of its filled states, over all its element's atoms, and its marks are the means around their 10% and 90% points. Its count includes its share of the bonds, so a formally empty shell has one too.", "Energies are from the Fermi level, and states are counted down to −12 eV, or −17 for Zr 4d and Al 3p. A shell may have gaps between its marks, so its centre is a mean and needn't be a level. Weight in a distant band can pull a mark far out, and the centre too.", "Densities of states are of both spins, and are converged to about 5%, except beside narrow peaks and in dips. Those at the Fermi level are averaged over about 0.1 eV, so beside a steep edge they take in its tail.", "The rest of the states lies in shells that aren't named, such as most elements' outer s, or in no orbital, as between the atoms. Most metals' empty p shells aren't projected on, so their neighbours' counts and shares take in part of that weight.", "The empty d shell of Sr is projected on for the shares, and not for the counts.", "The d shell of Sr is wide enough to take in part of the neighbours' states, so its weight at the Fermi level can be too high.", "These states are calculated without spin–orbit coupling, which would split Ir 5d."], "values": {"filled_shells": {"Zr 4d": {"electrons_per_atom": 3.1, "centre_eV": -2.72, "lower_mark_eV": -4.8, "upper_mark_eV": -0.4}, "Ir 5d": {"electrons_per_atom": 8.2, "centre_eV": -2.86, "lower_mark_eV": -4.1, "upper_mark_eV": -1.7}, "Al 3p": {"electrons_per_atom": 2.2, "centre_eV": -3.27, "lower_mark_eV": -5.1, "upper_mark_eV": -0.9}}, "states_at_the_fermi_level_per_eV_per_atom": 0.48, "mean_states_per_eV_per_atom_in_ranges_from_the_fermi_level": {"−1.5 to 0 eV": 0.42, "−0.3 to 0 eV": 0.5, "0 to 0.3 eV": 0.46, "0 to 1.5 eV": 0.63}, "shares_at_the_fermi_level_percent": {"Zr 4d": 26, "Ir 5d": 23, "Sr 4d": 14, "Al 3p": 11, "the rest": 25}, "states_at_the_fermi_level_per_eV_per_atom_of_its_element": {"Sr 4d": 0.35, "Zr 4d": 0.64, "Ir 5d": 0.28, "Al 3p": 0.27}}, "structure": {"cell": {"a": 4.297, "c": 11.367}, "sites": [["Sr", "2a", 0, 0, 0], ["Zr", "2c", 0, 0.5, 0.25], ["Ir", "4e", 0, 0, 0.3851], ["Al", "2d", 0, 0.5, 0.75]], "relaxed_in": "r²SCAN", "starting_structure": "a calculated one from the Alexandria database"}, "ground_state": {"method": "r²SCAN", "program": "our DFT code", "energy_above_hull_meV_per_atom": 35, "magnetic_order": "none"}, "notes_on_the_results": {"notes": ["Within 1.5 eV of the Fermi level the density of states, per eV and atom and averaged over about 0.1 eV, is highest (1.08) at +0.60 eV. It stays above half of that from +0.28 to +0.93 eV. Within 1.5 eV of the Fermi level it is lowest (0.28) at the lower end of that range."]}, "run_times": {"this_property": ["Our DFT code, r²SCAN single point with density of states, 2 runs (5 atoms, 9×9×9 k-mesh, 16×16×16 k-mesh for the density of states): 52 to 72 s each on 4 vCPUs (AMD EPYC).", "Of these, the runs added for the analysis of the shells (methods run: r²SCAN) used 3.5 vCPU-minutes.", "Of these, the runs added for the analysis of the Fermi level (methods run: r²SCAN) used 4.8 vCPU-minutes.", "A calculation may also rest on runs that weren't added for it."]}}